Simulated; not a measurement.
{"formula": "BaZnAm2O5", "space_group": "I4/mcm", "property": "electric field gradients and quadrupole couplings", "method": {"name": "r²SCAN", "program": "dft", "known_error": "In our tests on 74 crystals, none a known magnet or with a U, 83 quadrupole couplings lay typically 10% from the measured ones, but small ones can be far off, and in four salts with nearly degenerate d orbitals Fe's Mössbauer splittings were mostly 1.6 to 3 times too large."}, "notes": ["The gradients are for atoms at rest. Vzz is the tensor's principal value of largest size. A coupling is the size of eQVzz/h, for the isotope's tabulated quadrupole moment Q (Stone, IAEA, INDC(NDS)-0833, 2021). A site's number counts its element's sites in the structure's order.", "Spin–orbit coupling is left out, which can move the gradients at and beside Am. In our tests it moved some heavy elements' by next to nothing, and Bi's in Bi₂Se₃ by over half.", "The gradients are those of the magnetic state, whose order, uneven filling of the orbitals or slight distortion can give a site a gradient or an asymmetry that the structure's symmetry forbids. Where it makes a site's atoms differ, the largest is given. An NQR line leaves out the hyperfine field of that order, which would split it.", "The remaining notes are on the crystal's structure and ground state.", "Nearly all the compounds of Am from which the hull is built are copies of like elements' compounds, so a missing competing phase is likelier than usual.", "A partly filled 5f shell has several states in r²SCAN, and a calculation can end in one that is up to 0.1 eV per atom above the lowest, with another gap and another ranking of the magnetic orders. In our tests against measurement, r²SCAN bound trivalent americium too weakly, by about 0.8 eV for each Am atom, and tetravalent by 0.4. So it can make americium divalent where it really isn't.", "The ground state's moments on americium are the spins alone, without the orbital moments that spin–orbit coupling brings. In trivalent americium, the usual kind, the orbital moment cancels the spin, so americium may really have no moment.", "r²SCAN puts the filled 5f levels of americium too high and the empty ones too low, so the real gap may be much wider than r²SCAN's, as it was by 1.5 to 2 eV in our tests of three dioxides.", "With spin–orbit coupling a gap in r²SCAN is usually too narrow, so it needn't be nearer the real one than the gap without.", "r²SCAN can choose the wrong magnetic order, or give one to a crystal that really has none."], "caution": "The crystal's structure or ground state is in some doubt; see the notes after the results.", "structure": {"cell": {"a": 6.703, "c": 11.627}, "sites": [["Ba", "4a", 0, 0, 0.25], ["Zn", "4b", 0, 0.5, 0.25], ["Am", "8h", 0.1757, 0.6757, 0], ["O", "4c", 0, 0, 0], ["O", "16l", 0.1471, 0.6471, 0.3675]], "relaxed_in": "r²SCAN", "starting_structure": "a guess, made by putting other elements into another crystal's structure, with its cell estimated from like compounds, by learned potentials and a fit to DFT's volumes"}, "values": {"sites": {"Ba": {"Vzz_1e21_V_per_m2": -5.05, "asymmetry": 0.74, "isotope": "137Ba", "quadrupole_coupling_size_MHz": 28.8, "highest_NQR_line_MHz": 15.7}, "Zn": {"Vzz_1e21_V_per_m2": -5.69, "asymmetry": 0.28, "Vzz_axis": "along c", "isotope": "67Zn", "quadrupole_coupling_size_MHz": 16.8, "highest_NQR_line_MHz": 4.96}, "Am": {"Vzz_1e21_V_per_m2": null}, "O1": {"Vzz_1e21_V_per_m2": -2.7, "asymmetry": 0.77, "isotope": "17O", "quadrupole_coupling_size_MHz": 1.67, "highest_NQR_line_MHz": 0.459}, "O2": {"Vzz_1e21_V_per_m2": 2.9, "asymmetry": 0.1, "isotope": "17O", "quadrupole_coupling_size_MHz": 1.8, "highest_NQR_line_MHz": 0.538}}}, "ground_state": {"method": "r²SCAN", "program": "dft", "energy_above_hull_meV_per_atom": 31, "magnetic_order": "ferromagnetic"}, "notes_on_the_results": {"notes": ["In 10²¹ V/m², Vzz comes out as −12.9 (asymmetry 0.47) at Am. That isn't given as a value, since the f shell may be partly filled, and this calculation can't be relied on for which of its orbitals are filled.", "The remaining notes are on the crystal's structure and ground state.", "Another structure of this formula, one built by analogy with a form of BaSm₂ZnO₅, in space group Pnma, lies 13 meV per atom below the crystal.", "The gap depends on the magnetic order: on the k-points of the final runs in r²SCAN, an order with opposed spins at +10.2 meV per Am has a gap about 0.3 eV wider than the given order's.", "A distortion to a lower symmetry shifts atoms by up to 0.06 Å, which is averaged out in the structure that is given."]}, "run_times": {"this_property": ["r²SCAN single point with electric field gradients (36 atoms, 216 k-points, spin-polarised): 3.9 min on 16 vCPUs (Intel Xeon)."]}}